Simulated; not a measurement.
{"formula": "Cu2CdSiSeS3", "space_group": "Cm", "property": "Seebeck coefficient against doping and temperature", "of": {"carriers": "holes"}, "method": {"name": "Boltzmann equation at a constant relaxation time, on HSE06's bands with spin–orbit coupling, as our own script fitted them to its levels and r²SCAN's", "program": "The DFT code and BoltzTraP2 26.3.1"}, "notes": ["BoltzTraP2 interpolated the bands from 577 k-points that symmetry leaves distinct, and misses further points near the edges by about 2 meV.", "Each mass is that of one parabolic band with as many holes and the same conductivity or Seebeck coefficient.", "The values without an axis are for grains of all orientations side by side. In so low a symmetry the axes are the conductivity's principal ones, which are found anew at each doping and temperature.", "While one sign of carrier conducts, the coefficient depends on how the relaxation time changes with energy, and not on its length. The second set of values has scattering in proportion to the density of states, which in doped crystals missed measurements by more, nearly always falling short, and sometimes had the wrong sign.", "Doping only moves the Fermi level in the static crystal's bands, which is crude at 10²¹ per cm³. Phonon drag and polarons are left out, and whether the crystal can be so doped or so heated isn't calculated.", "The remaining notes are on the crystal's structure and ground state.", "r²SCAN puts Cu's and Ag's filled d levels too high, so such a compound's gap is typically 0.6 to 1.1 eV too narrow, and can close."], "caution": "Some of these results are doubtful; see the notes after them.", "values": {"net_doping_per_cm3": [1e+18, 1e+19, 1e+20, 1e+21], "seebeck_coefficient_microvolt_per_K": {"300 K": [597, 402, 224, 100], "600 K": [730, 532, 338, 165], "900 K": [789, 591, 394, 206]}, "seebeck_coefficient_with_scattering_by_density_of_states_microvolt_per_K": {"300 K": [454, 264, 117, 41], "600 K": [609, 412, 226, 89], "900 K": [692, 494, 300, 134]}, "seebeck_coefficient_by_axis_microvolt_per_K": {"best conducting": {"300 K": [575, 380, 203, 111], "600 K": [745, 547, 352, 173], "900 K": [796, 597, 400, 207]}, "second": {"300 K": [618, 422, 239, 80], "600 K": [702, 505, 311, 144], "900 K": [769, 571, 374, 192]}, "third": {"300 K": [614, 420, 245, 109], "600 K": [749, 551, 357, 179], "900 K": [807, 608, 411, 219]}}, "conductivity_over_relaxation_time_1e18_per_ohm_m_s": {"300 K": [0.033, 0.33, 3.1, 27], "600 K": [0.028, 0.28, 2.7, 25], "900 K": [0.024, 0.24, 2.3, 22]}, "conductivity_over_relaxation_time_by_axis_1e18_per_ohm_m_s": {"best conducting": {"300 K": [0.046, 0.46, 4.2, 34], "600 K": [0.033, 0.33, 3.3, 32], "900 K": [0.03, 0.3, 3.0, 28]}, "second": {"300 K": [0.034, 0.34, 3.4, 29], "600 K": [0.032, 0.31, 3.0, 25], "900 K": [0.024, 0.24, 2.4, 21]}, "third": {"300 K": [0.018, 0.18, 1.8, 19], "600 K": [0.018, 0.18, 1.8, 18], "900 K": [0.017, 0.17, 1.7, 17]}}, "fermi_level_below_the_valence_band_top_eV": {"300 K": [-0.09, -0.03, 0.03, 0.14], "600 K": [-0.28, -0.16, -0.04, 0.11], "900 K": [-0.49, -0.31, -0.13, 0.07]}, "conductivity_mass_in_electron_masses": {"300 K": [0.86, 0.87, 0.9, 1.0], "600 K": [1.0, 1.0, 1.0, 1.1], "900 K": [1.2, 1.2, 1.2, 1.3]}, "seebeck_mass_in_electron_masses": {"300 K": [2.2, 2.3, 2.5, 3.6], "600 K": [3.1, 3.1, 3.2, 3.5], "900 K": [3.3, 3.3, 3.3, 3.4]}, "highest_power_factor_over_relaxation_time_1e10_W_per_m_K2_s": {"300 K": 27, "600 K": 67, "900 K": 93}, "doping_at_that_power_factor_per_cm3": {"300 K": 9e+20, "600 K": 1e+21, "900 K": 1e+21}, "seebeck_coefficient_at_that_power_factor_microvolt_per_K": {"300 K": 103, "600 K": 165, "900 K": 206}, "gap_of_these_bands_eV": 2.08}, "structure": {"cell": {"a": 7.823, "b": 7.805, "c": 6.473, "beta": 126.49}, "sites": [["Cu", "4b", 0, 0.2357, 0], ["Cd", "2a", 0.4908, 0, 0.4784], ["Si", "2a", 0.9813, 0, 0.4806], ["Se", "2a", 0.3443, 0, 0.7537], ["S", "2a", 0.8945, 0, 0.7394], ["S", "4b", 0.3595, 0.2823, 0.2265]], "relaxed_in": "r²SCAN", "starting_structure": "a calculated one from the Open Quantum Materials Database"}, "ground_state": {"method": "r²SCAN", "program": "dft", "energy_above_hull_meV_per_atom": 14, "magnetic_order": "none"}, "notes_on_the_results": {"notes": ["The bands are r²SCAN's, corrected by a fit to HSE06's own levels at 62 k-points. Near the edges the fit misses a point that is left out of it by about 8 meV, on average.", "The bands have a gap of 2.08 eV, against a gap of 1.24 eV in r²SCAN with spin–orbit coupling.", "Within 0.3 eV of their top, the valence bands have maxima at Γ (one valley), at Γ (one valley, 0.03 eV lower), at the zone-boundary point k = (1, 0, −0.5) (one valley, 0.09 eV lower), at Γ (one valley, 0.10 eV lower) and further off at other points. Here k is in the reciprocal axes of the conventional cell. Near the valence band's top the fit misses one of HSE06's own levels by 30 meV, so a valley there may be only the fit's, and the holes' masses and coefficients may be well off. Valleys with a barrier of under 15 meV between them count as one.", "The highest power factor is sought among the dopings of 10¹⁷ to 10²¹ per cm³ that give the coefficient the carriers' own sign, and leave the Fermi level within 0.5 eV of the gap. At 600 and 900 K it is still rising at one of those limits."], "on_the_method": {"known_error": "In our only tests with gaps over 1 eV in r²SCAN, on three oxides and TiCoSb, whose gaps reach 2.2 eV, it fell short of all 14 measured coefficients, typically by a third."}}, "run_times": {"this_property": ["r²SCAN+SOC single point with band energies, 7 runs (8 atoms, 60 k-points): from 12 s (bands at 10 k-points) to 40 s (bands at 133 k-points) on 16 vCPUs (AMD EPYC), summing to 3.5 min.", "r²SCAN+SOC single point with band energies (8 atoms, 60 k-points, bands at 5 k-points): 32 s on 4 vCPUs (AMD EPYC).", "Gaussian-process model of a hybrid's correction to the bands, 4 runs: 4 to 6 s each on 4 vCPUs (Intel Xeon), summing to 20 s.", "HSE06+SOC single point with band energies, 3 runs (8 atoms, 3×3×3 k-mesh, light settings): from 2.4 min (bands at 16 k-points) to 3.0 min (bands at 20 k-points) on 16 vCPUs (AMD EPYC), summing to 7.8 min.", "BoltzTraP2, band interpolation and Boltzmann transport (8 atoms, 12 bands, 577 irreducible k-points): 28 s on 4 vCPUs (Intel Xeon).", "BoltzTraP2, band interpolation and search for valleys (8 atoms, 12 bands, 577 irreducible k-points): 25 s on 4 vCPUs (Intel Xeon).", "Together these used 3.1 vCPU-hours."]}}